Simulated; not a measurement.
{"formula": "Na5CeSe4", "space_group": "Immm", "property": "refractive index and optical absorption", "method": {"name": "r²SCAN+rVV10 by independent particles, moved to HSE06's gap, without excitons, local fields, phonons or spin–orbit coupling", "program": "dft", "known_error": "We have no test on magnets, and in our tests on 54 other crystals with direct gaps over 1.2 eV, it missed the refractive index measured below the gap by 3% on average."}, "notes": ["Spin–orbit coupling, which is left out, splits a partly filled f shell, and may change the gap and this spectrum markedly.", "The onsets share the error of HSE06's gap. We have no test on such magnets, and in our tests on 44 magnetic insulators of 3d metals HSE06 missed the measured gap by 0.7 eV on average.", "The remaining notes are on the crystal's structure and ground state.", "r²SCAN leaves the 4f electron of trivalent Ce at the Fermi level, which can make an insulator a metal. A partly filled 4f shell has several states in r²SCAN, and a calculation can end in one that is up to 0.1 eV per atom above the lowest.", "r²SCAN+rVV10 can choose the wrong magnetic order, or give one to a crystal that really has none."], "caution": "Some of these results are doubtful; see the notes after them.", "values": {"refractive_index_at_long_wavelengths": 1.93, "electronic_permittivity": 3.73, "refractive_index_at_589_nm": 1.99, "refractive_index_at_589_nm_by_polarisation": {"along a": 2.02, "along b": 1.97, "along c": 1.99}, "birefringence_at_long_wavelengths": 0.044, "birefringence_at_589_nm": 0.051, "abbe_number": 21, "onset_of_direct_absorption_at_1_per_μm_eV": 4.27, "onset_above_band_gap_eV": 1.35, "onset_of_direct_absorption_at_10_per_μm_eV": 4.88, "direct_absorption_at_589_nm_per_μm": 0, "efficiency_of_an_ideal_solar_cell_0.5_μm_thick_by_direct_absorption_percent": 0.8}, "structure": {"cell": {"a": 4.437, "b": 7.897, "c": 15.857}, "sites": [["Na", "2a", 0, 0, 0], ["Na", "8l", 0, 0.2301, 0.3237], ["Ce", "2d", 0.5, 0, 0.5], ["Se", "4h", 0, 0.2541, 0.5], ["Se", "4j", 0.5, 0, 0.3049]], "relaxed_in": "r²SCAN+rVV10", "starting_structure": "a calculated one from the Alexandria database"}, "ground_state": {"method": "r²SCAN+rVV10", "program": "dft", "energy_above_hull_meV_per_atom": 55, "magnetic_order": "antiferromagnetic", "kind_of_order_is_decided_in_this_method": false}, "notes_on_the_results": {"notes": ["Every transition is moved up by 1.88 eV, which makes the least direct gap 2.93 eV, as in HSE06. That is also its band gap.", "The transition across r²SCAN+rVV10's least direct gap is forbidden or nearly so: its Kane energy 2|p|²/m is under 0.01 eV. The first transition at that point whose mean Kane energy is 1 eV or more lies 2.92 eV higher.", "Direct absorption that is under 1 per μm, but can still matter in a thick piece, begins at the least direct gap of 2.93 eV.", "Some polarisation reaches 1 per μm at 3.68 eV, and at 4.57 eV all of them do, a spread of 0.89 eV. By axis, it is first reached at 3.90 eV along a, 3.68 eV along b and 4.57 eV along c. In between, the strongest absorption falls back to 0.52 per μm, at 3.82 eV.", "Up to 10 eV, the mean ε₂, smoothed by 0.1 eV, has peaks of 6.4 at 6.1 eV, 5.0 at 7.5 eV and 5.3 at 8.7 eV.", "Sunlight (AM1.5G) offers 2.3 mA/cm² above the band gap of 2.93 eV, of which a film 500 nm thick on a mirror, with no reflection at its front, absorbs 0.4. With only the radiative loss of a perfect absorber with that gap, a film's efficiency would be 0.8%. That is as uncertain as the absorption near the edge.", "The shift exceeds the gap that it corrects, so the strength of the absorption near the edge is uncertain. Where that absorption is strong, the index is uncertain too, even at long wavelengths. In a magnet one shift for all transitions is crude, and those within an ion's own shell, which colour many such crystals, are missing. r²SCAN+rVV10 misplaces the f levels of Ce, so the transitions from or to them are unreliable.", "The remaining notes are on the crystal's structure and ground state.", "The magnetic order is undecided, since the lowest states are too close to rank with confidence.", "Beside the open 4f shell of trivalent Ce, the gap in r²SCAN+rVV10 usually opens at the 4f levels, and one of this size was typically a third of HSE06's in our tests."]}, "run_times": {"this_property": ["HSE06 single point with band energies (20 atoms, 25 k-points, bands at 7 k-points, spin-polarised): 8.2 min on 32 vCPUs (Intel Xeon).", "r²SCAN+rVV10 single point with independent-particle optics, 2 runs (20 atoms, 120 k-points, spin-polarised): 2.4 min (1 k-point for the optics, 55 empty bands) and 2.3 h (123 empty bands, k·p interpolation between the k-points) on 16 vCPUs (Intel Xeon).", "Together these used 42 vCPU-hours."]}}